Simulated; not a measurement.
{"formula": "Nb4NiP", "space_group": "P4/mcc", "property": "surface energy and work function", "of": {"face": "(1 0 0)", "termination": "half a plane of P, with Nb at 0.99 Å beneath it as cut"}, "method": {"name": "r²SCAN on a slab", "program": "dft", "known_error": "In our r²SCAN tests, work functions were 0.2 eV too low on average and up to 0.7 (37 faces of 16 crystals), and five elements' mean surface energies within 21% of measurement; compounds' are untested."}, "notes": ["The surface stress is rough: in our test on one face of a metal, it went from 0.8 to 1.9 N/m with the mesh and the thickness.", "The cut leaves half of one plane on each side, and a face that ends in a whole plane can have very different values.", "The cut breaks 32.8 Nb–Nb (2.82 to 3.25 Å), 26.2 Nb–P (2.61 Å) and 6.6 P–P (2.48 Å) bonds per nm², for the two new faces together.", "The slab is bare and stoichiometric. A learned potential (PET-OMat) chose its cut and starting positions, from which r²SCAN relaxed it. A reconstruction may have been missed, and no other thickness was tried.", "The remaining notes are on the crystal's structure and ground state.", "A real form can lie above another if it is made at high pressure or temperature. DFT can also misrank two forms, as r²SCAN puts rutile above anatase, and hcp Co above bcc."], "caution": "The crystal's structure or ground state is in some doubt; see the notes after the results.", "structure": {"cell": {"a": 6.142, "c": 4.963}, "sites": [["Nb", "8m", 0.1625, 0.3381, 0], ["Ni", "2a", 0, 0, 0.25], ["P", "2c", 0.5, 0.5, 0.25]], "relaxed_in": "r²SCAN", "starting_structure": "a calculated one from the Materials Project", "slab": {"atoms": 24, "thickness_A": 12.3, "surface_cell": {"a": 4.96, "b": 6.14, "gamma": 90.0}}}, "values": {"surface_energy_J_per_m2": 2.36, "work_function_eV": 4.24, "tensile_surface_stress_averaged_over_directions_N_per_m": 2.7, "outer_atoms_move_out_from_slab_middle_A": {"P": -0.14}}, "ground_state": {"method": "r²SCAN", "program": "dft", "energy_above_hull_meV_per_atom": 107, "magnetic_order": "none"}, "notes_on_the_results": {"notes": ["Another cut of this face gives 2.59 J/m², as the mean of its two sides.", "The remaining notes are on the crystal's structure and ground state.", "The crystal lies 107 meV per atom above another structure of this formula, one from our own calculations in space group P4/nbm."]}, "run_times": {"this_property": ["The learned potential PET-OMat, first guess at the structure, which DFT may not use (12 atoms): 8 s on 4 vCPUs (AMD EPYC).", "The learned potential PET-OMat, screening and relaxations of candidate slabs, 3 runs (at most 112 atoms): from 30 s (1 face) to 3.7 min (13 faces) on 16 vCPUs, summing to 4.8 min.", "r²SCAN relaxation in a fixed cell, 3 runs (cell with vacuum): from 65 s (36 atoms, 36 k-points, 7 steps) to 4.7 min (72 atoms, 18 k-points, 8 steps) on 16 vCPUs (Intel Xeon), summing to 7.7 min.", "r²SCAN single point, 4 runs: from 51 s (36 atoms, 81 k-points, cell with vacuum) to 4.9 min (72 atoms, 45 k-points, cell with vacuum) on 16 vCPUs (Intel Xeon), summing to 9.1 min.", "r²SCAN single point, 5 runs: from 24 s (12 atoms, 1,134 k-points) to 3.6 min (24 atoms, 99 k-points, cell with vacuum) on 4 vCPUs, summing to 6.1 min.", "r²SCAN relaxation in a fixed cell, 2 runs (24 atoms, 48 k-points, cell with vacuum): 97 s (5 steps) and 1.7 min (8 steps) on 4 vCPUs.", "Together these used 6.4 vCPU-hours.", "These runs were for 5 cuts of its faces together."]}}